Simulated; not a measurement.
{"formula": "Hf(SO4)2·4H2O", "space_group": "Fddd", "property": "relaxed structure and formation energy", "method": {"name": "r²SCAN+rVV10", "program": "dft", "known_error": "On layered crystals in our tests, it missed measured formation enthalpies by 0.08 eV per atom and volumes by 1.9% on average. Its competing phases and elements may have used any of our builds. Put on one zero, their energies agreed within 0.13 meV per atom in nine of ten, but about one magnetic run in fifty ended in another state."}, "notes": ["The values with spin–orbit coupling rest on a further run, with no atom moved. All the others leave it out.", "The hull is built from a list of measured and predicted phases of these elements, in the same method. Most of those were relaxed by a learned potential and then loosely by DFT, which in a few left the potential's cell as it was.", "In our tests the cohesive energies of 22 transition metals missed by 0.4 eV per atom on average, and a compound carries its elements' errors in proportion.", "The formation energy leaves out zero-point energy, which matters with so much hydrogen.", "A label such as H1 counts that element's sites, in the structure's order.", "The formation energy is relative to hcp Hf, H₂ molecules, orthorhombic S₈ and O₂ molecules.", "Our list of phases has no other structure of this formula, so none was compared.", "The gap in r²SCAN+rVV10 is typically 20 to 30% too narrow, by our tests."], "structure": {"origin_choice": 2, "cell": {"a": 5.398, "b": 11.646, "c": 25.744}, "sites": [["Hf", "8a", 0.125, 0.125, 0.125], ["H", "32h", 0.0644, 0.2465, 0.9418], ["H", "32h", 0.1168, 0.3562, 0.2751], ["S", "16g", 0.125, 0.125, 0.4315], ["O", "32h", 0.0949, 0.3195, 0.3094], ["O", "32h", 0.0956, 0.0235, 0.8528], ["O", "32h", 0.0967, 0.3564, 0.7135]], "relaxed_in": "r²SCAN+rVV10", "before_relaxation": {"source": "a measured one from the Crystallography Open Database", "space_group": "Fddd", "origin_choice": 2, "cell": {"a": 5.488, "b": 11.609, "c": 25.871}, "sites": [["Hf", "8a", 0.125, 0.125, 0.125], ["H", "32h", 0.081, 0.253, 0.94], ["H", "32h", 0.109, 0.352, 0.2818], ["S", "16g", 0.125, 0.125, 0.4314], ["O", "32h", 0.0915, 0.3194, 0.3095], ["O", "32h", 0.0916, 0.0234, 0.8528], ["O", "32h", 0.0917, 0.3552, 0.7132]]}}, "values": {"formation_energy_eV_per_atom": -1.6, "energy_above_hull_meV_per_atom": 0, "cohesive_energy_eV_per_atom": 4.46, "band_gap_eV": 5.31, "gap_is_direct": false, "least_direct_gap_eV": 5.33, "density_g_per_cm3": 3.63, "volume_Å3_per_atom": 8.8, "magnetic_order": "none", "formation_energy_with_spin_orbit_eV_per_atom": -1.599, "band_gap_with_spin_orbit_eV": 5.3, "least_direct_gap_with_spin_orbit_eV": 5.32, "dimensions_of_bonding": 2, "is_polar": false, "nearest_neighbours_Å": {"H–O": 0.98, "S–O": 1.47, "Hf–O": 2.16}, "neighbours": {"Hf": "8 O (4 at 2.16 and 4 at 2.18 Å) [HfO₈ square antiprism]", "H1": "1 O at 0.98 Å, facing 1 O at 1.77 Å (O–H···O 158°)", "H2": "1 O at 0.99 Å, facing 1 O at 1.66 Å (O–H···O 170°)", "S": "4 O (2 at 1.47 and 2 at 1.48 Å)", "O1": "2 H at 0.98 and 0.99 Å (107° apart) and 1 Hf at 2.16 Å", "O2": "1 S at 1.48 Å and 1 Hf at 2.18 Å (S–O–Hf 148°)", "O3": "1 S at 1.47 Å"}, "lowest_mixture_of_other_formulas": [{"formula": "(H3O)4(SO4)2·9H2O", "space_group": "Cm", "share_of_atoms": 0.615, "formation_energy_eV_per_atom": -1.133, "structure_is_from": "the Materials Project"}, {"formula": "Hf(SO4)2", "space_group": "Pnma", "share_of_atoms": 0.351, "formation_energy_eV_per_atom": -2.111, "structure_is_by_analogy": true}, {"formula": "HfO2", "space_group": "P2_1/c", "share_of_atoms": 0.035, "formation_energy_eV_per_atom": -3.864, "structure_is_from": "the Materials Project"}], "energy_above_that_mixture_meV_per_atom": -29}, "measured": ["Measured at 100 K: a = 5.488 Å, b = 11.609 Å and c = 25.871 Å (Kalaji et al., Inorganic Chemistry, 2014; COD 4338666). The relaxed volume is 1.8% smaller. In the measured cell, the relaxed fractional coordinates put every atom but H within 0.04 Å of its measured place, and every H within 0.19 Å. A measured place of H is often rough, above all where it was found with X-rays, which hardly see H and put it too near the atom that it is bonded to.", "Measured: volume 8.96 Å³/atom (100 K, diffraction)."], "notes_on_the_results": {"notes": ["DFT reaches this structure both by itself and after a learned potential has taken the relaxation's first steps. No distortion of lower symmetry was looked for, except any that an order of spins or orbitals brings, so the crystal may be unstable against one.", "Through its 8 O, Hf shares corners with 4 S. Through its 4 O, S shares corners with 2 Hf.", "The strongest bonds, judged by their lengths, form layers, and the shortest contact between those is H–O at 1.66 Å. Between atoms other than H it is O–O at 2.63 Å.", "The relaxed crystal is itself among the listed phases, one from the Materials Project, and the Materials Project or the COD lists a sample in its space group.", "No moments survive from a start with parallel spins.", "The band gap is indirect, from a point near k = (0.27, 1, 1) to the zone-boundary point k = (0, 1, 0). The least direct gap lies at the zone-boundary point k = (0, 1, 0). Here k is in the reciprocal axes of the conventional cell."]}, "run_times": {"relaxation_and_ground_state": ["The learned potential PET-MAD, first guess at the structure, which DFT may not use (46 atoms): 21 s on 4 vCPUs (AMD EPYC).", "r²SCAN+rVV10 single point, 2 runs (46 atoms, 20 k-points, spin-polarised): 9 to 11 s each on 16 vCPUs (AMD EPYC).", "r²SCAN+rVV10 single point (46 atoms, 20 k-points): 20 s on 4 vCPUs (AMD EPYC).", "r²SCAN+rVV10 relaxation, 4 runs (46 atoms): from 10 s (20 k-points, 4 steps) to 21 s (20 k-points, 10 steps) on 16 vCPUs (AMD EPYC), summing to 66 s.", "r²SCAN+rVV10 single point with band energies, 2 runs (46 atoms, 30 k-points): 11 s (bands at 18 k-points) and 16 s (bands at 42 k-points) on 16 vCPUs (AMD EPYC).", "r²SCAN+rVV10+SOC single point with band energies (46 atoms, 20 k-points, bands at 11 k-points): 25 s on 16 vCPUs (AMD EPYC).", "Together these used 40 vCPU-minutes."]}}